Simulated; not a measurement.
{"formula": "TlAg3ZrTe4", "space_group": "P-43m", "property": "band gap", "method": {"name": "HSE06, without phonons or spin–orbit coupling, but for the values that name the coupling", "program": "dft", "known_error": "In our tests on 56 compounds of Tl, Pb or Bi, HSE06 without spin–orbit coupling missed the measured gap by 0.5 eV on average, and was usually too wide."}, "notes": ["The change that spin–orbit coupling makes to the gap is from HSE06 made self-consistent with it.", "In our tests on 16 gaps under 4 eV, HSE06 with the coupling was 0.2 eV narrower than measured on average, and it can be 1 eV narrower in an ionic crystal."], "values": {"band_gap_eV": 2.23, "gap_type": "indirect", "valence_top_at": "R", "conduction_bottom_at": "X", "least_direct_gap_eV": 2.59, "least_direct_gap_at": "X", "band_gap_with_spin_orbit_eV": 2.0, "least_direct_gap_with_spin_orbit_eV": 2.43}, "structure": {"cell": {"a": 6.767}, "sites": [["Tl", "1a", 0, 0, 0], ["Ag", "3c", 0, 0.5, 0.5], ["Zr", "1b", 0.5, 0.5, 0.5], ["Te", "4e", 0.2673, 0.2673, 0.2673]], "relaxed_in": "r²SCAN+rVV10", "starting_structure": "a calculated one from the Open Quantum Materials Database"}, "ground_state": {"method": "r²SCAN+rVV10", "program": "dft", "energy_above_hull_meV_per_atom": 115, "band_gap_eV": 1.75, "band_gap_with_spin_orbit_eV": 1.57, "magnetic_order": "none"}, "run_times": {"this_property": ["HSE06 single point with band energies, 2 runs (9 atoms): 14 s (3×3×3 k-mesh, bands at 4 k-points) and 19 s (32 k-points, bands at 2 k-points) on 16 vCPUs.", "HSE06+SOC single point with band energies (9 atoms, 3×3×3 k-mesh, bands at 4 k-points): 85 s on 32 vCPUs (AMD EPYC).", "Together these used 54 vCPU-minutes."]}}